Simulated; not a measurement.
{"formula": "TaNbNi", "space_group": "Fddd", "property": "orbital make-up of the electronic states", "method": {"name": "r²SCAN, with Löwdin's projections of the states", "program": "our DFT code", "known_error": "In our tests on 61 crystals, our DFT code and VASP agreed within 0.05 eV on a centre and 1 point on a share nine times in ten, but another choice of orbitals often changes a share by 10 to 60% of itself, and typically moves a centre by 0.1 eV, or by 0.3 for an early metal's d and 0.7 for a metal's p."}, "notes": ["Our DFT code projects the states on free atoms' orbitals, made orthogonal by Löwdin's method, and our own script averages over energy, so counts and shares are approximate.", "A shell's centre is the mean energy of the middle 80% of its filled states, over all its element's atoms, and its marks are the means around their 10% and 90% points. Its count includes its share of the bonds, so a formally empty shell has one too.", "Energies are from the Fermi level, and states are counted down to −12 eV, or −17 for Ta 5d and Nb 4d. A shell may have gaps between its marks, so its centre is a mean and needn't be a level. Weight in a distant band can pull a mark far out, and the centre too.", "Densities of states are of both spins, and are converged to about 5%, except beside narrow peaks and in dips. Those at the Fermi level are averaged over about 0.1 eV, so beside a steep edge they take in its tail.", "The rest of the states lies in shells that aren't named, such as most elements' outer s, or in no orbital, as between the atoms. Most metals' empty p shells aren't projected on, so their neighbours' counts and shares take in part of that weight.", "These states are calculated without spin–orbit coupling, which would split Ta 5d."], "values": {"filled_shells": {"Ta 5d": {"electrons_per_atom": 4.0, "centre_eV": -2.14, "lower_mark_eV": -4.3, "upper_mark_eV": -0.4}, "Nb 4d": {"electrons_per_atom": 4.3, "centre_eV": -2.11, "lower_mark_eV": -4.5, "upper_mark_eV": -0.4}, "Ni 3d": {"electrons_per_atom": 8.7, "centre_eV": -2.78, "lower_mark_eV": -4.0, "upper_mark_eV": -1.3}}, "states_at_the_fermi_level_per_eV_per_atom": 1.15, "mean_states_per_eV_per_atom_in_ranges_from_the_fermi_level": {"−1.5 to 0 eV": 1.11, "−0.3 to 0 eV": 1.19, "0 to 0.3 eV": 0.91, "0 to 1.5 eV": 0.81}, "shares_at_the_fermi_level_percent": {"Nb 4d": 34, "Ta 5d": 34, "Ni 3d": 17, "the rest": 15}, "states_at_the_fermi_level_per_eV_per_atom_of_its_element": {"Ta 5d": 1.16, "Nb 4d": 1.18, "Ni 3d": 0.57}}, "structure": {"origin_choice": 2, "cell": {"a": 5.059, "b": 8.432, "c": 17.471}, "sites": [["Ta", "16f", 0.125, 0.2974, 0.125], ["Nb", "16g", 0.125, 0.125, 0.5463], ["Ni", "16g", 0.125, 0.125, 0.0014]], "relaxed_in": "r²SCAN", "starting_structure": "a calculated one from the Alexandria database"}, "ground_state": {"method": "r²SCAN", "program": "our DFT code", "energy_above_hull_meV_per_atom": 18, "magnetic_order": "none"}, "notes_on_the_results": {"notes": ["Within 1.5 eV of the Fermi level the density of states, per eV and atom and averaged over about 0.1 eV, is highest (1.31) at the lower end of that range. Within 1.5 eV of the Fermi level it is lowest (0.50) at +1.45 eV.", "The remaining notes are on the crystal's structure and ground state.", "Another structure of this formula, one from Alexandria in space group Fmmm, lies 18 meV per atom below the crystal."]}, "run_times": {"this_property": ["Our DFT code, r²SCAN single point with density of states (12 atoms, 9×9×9 k-mesh, 16×16×16 k-mesh for the density of states): 72 s on 16 vCPUs (Intel Xeon)."]}}